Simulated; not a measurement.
{"formula": "RbGdMgSe3", "space_group": "Cmcm", "property": "Bader charges", "method": {"name": "r²SCAN+rVV10, with Bader's analysis of the density", "program": "our DFT code", "known_error": "In our tests on over 100 crystals, our DFT code's and VASP's mean charges of an element differed by 0.01 e in the median, and by about 0.3 e at most, in perchlorates, where our DFT code's match a calculation with all the electrons."}, "notes": ["Sites are numbered by element in the order of the structure's list, and are given only where an element's atoms differ by 0.05 e or more.", "A Bader charge is not an oxidation state: in a salt it's usually smaller, and in an alloy it also counts how the atoms share the space.", "Our own script averages the atoms' charges, and gives any maximum of the density on a bond between two like atoms of a non-metal or metalloid to those atoms.", "The remaining notes are on the crystal's structure and ground state.", "The gap in r²SCAN+rVV10 is typically 20 to 30% too narrow, by our tests.", "r²SCAN+rVV10 can choose the wrong magnetic order, or give one to a crystal that really has none."], "values": {"mean_charges_e": {"Rb": 0.82, "Gd": 1.86, "Mg": 1.63, "Se": -1.44}, "charges_of_unlike_sites_e": {"Se1": -1.5, "Se2": -1.41}, "mean_basin_volumes_Å3": {"Rb": 29.1, "Gd": 17.6, "Mg": 6.3, "Se": 41.8}}, "structure": {"cell": {"a": 4.254, "b": 15.002, "c": 11.187}, "sites": [["Rb", "4c", 0, 0.2583, 0.25], ["Gd", "4a", 0, 0, 0], ["Mg", "4c", 0, 0.5388, 0.25], ["Se", "4c", 0, 0.9401, 0.25], ["Se", "8f", 0, 0.375, 0.5567]], "relaxed_in": "r²SCAN+rVV10", "starting_structure": "a calculated one from the Alexandria database"}, "ground_state": {"method": "r²SCAN+rVV10", "program": "our DFT code", "energy_above_hull_meV_per_atom": 40, "magnetic_order": "antiferromagnetic"}, "run_times": {"this_property": ["Our DFT code, r²SCAN+rVV10 single point with Bader charges (24 atoms, 72 k-points, spin-polarised): 2.0 min on 16 vCPUs (Intel Xeon)."]}}